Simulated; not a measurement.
{"formula": "Ba2DyReO6", "space_group": "Fm-3m", "property": "magnetic moments under pressure", "method": {"name": "r²SCAN, from cells of slightly less and more volume with the shape and atoms relaxed, at 0 K", "program": "our DFT code", "known_error": "In our tests of r²SCAN on three strongly magnetic metals, the net moment's fall with pressure was within 12% of the measured one in two of them, but three times too small in YFe₂, and in 29 crystals whose d ln m/d ln V was 1 or more, another meta-GGA found no magnetic order in half, and typically differed by a factor of two in the rest; none of those tests used our PAW files with 4f in the core."}, "notes": ["The values leave out spin–orbit coupling.", "The remaining notes are on the crystal's structure and ground state.", "Dy is calculated as trivalent, with its 4f electrons held in the core, so their moment and levels are left out. Its PAW file is pslibrary's, regenerated with an added f projector that was set by agreement with VASP.", "Without a U, r²SCAN can turn an insulating oxide or halide with moments into a metal.", "The ground state's values with spin–orbit coupling are our DFT code's without it, plus the changes that VASP finds in r²SCAN, since our DFT code can't add it with our PAW files that hold 4f electrons in the core.", "The magnetic orders were compared without spin–orbit coupling, which is strong on Re, and can change which is lowest.", "r²SCAN can give a metal moments that are too large, or that the real one lacks, and can choose the wrong order."], "caution": "The crystal's structure or ground state is in some doubt; see the notes after the results.", "structure": {"cell": {"a": 8.381}, "sites": [["Ba", "8c", 0.25, 0.25, 0.25], ["Dy", "4a", 0, 0, 0], ["Re", "4b", 0.5, 0.5, 0.5], ["O", "24e", 0.2657, 0, 0]], "relaxed_in": "r²SCAN", "starting_structure": "a calculated one from the Open Quantum Materials Database"}, "values": {"log_moment_slope_with_log_volume": 0.39, "hydrostatic_bulk_modulus_GPa": 157}, "ground_state": {"method": "r²SCAN", "program": "our DFT code", "energy_above_hull_meV_per_atom": 0, "magnetic_order_without_4f_moments": "antiferromagnetic"}, "notes_on_the_results": {"notes": ["With 2% less and more volume (steps of 0.02 in ln V), and the shape and atoms relaxed, in the same magnetic order, the pressure changes by +3.28 and −2.99 GPa, which is a bulk modulus of 157 GPa.", "The integral of the spin density's size, which is 0.19 μB per atom, changes by −0.81% when squeezed and by +0.74% when stretched, so d ln m/d ln V is 0.39.", "The remaining notes are on the crystal's structure and ground state.", "The Re ions lie on a symmetry axis and, by a rough count from the net moment, may have their d level partly filled. Uniform strains that split it led to no clearly lower state, but no run started from a Jahn–Teller distortion that alternates from ion to ion. So r²SCAN could have missed a gap that needs such a distortion, or an order of the orbitals or charges.", "Spin–orbit coupling takes the ground state's density of states at the Fermi level from 0.41 to 0.29 per eV per atom."]}, "run_times": {"this_property": ["Our DFT code, r²SCAN relaxation in a fixed cell, 5 runs (20 atoms, 338 k-points, spin-polarised): from 28 s (1 step) to 66 s (4 steps) on 16 vCPUs, summing to 3.8 min."]}}